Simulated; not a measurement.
{"film": "amorphous InGaZnO₄", "defect": "an oxygen vacancy", "method": "Plane-wave PAW DFT in VASP 6.6.1, with the potentials In_d, Ga_d_GW, Zn, O and H, at 450 eV, in a periodic amorphous cell of about 72 metal atoms, made self-consistent at the one k-point (¼, ¼, ¼). Each run begins with a rough one in PBEsol, which in a charged cell gives a BRMIX warning, as it starts from neutral atoms. Every run is a single point at a structure that r²SCAN relaxed in our DFT code, in a cell that a learned potential had quenched. A defect's structure is a minimum from a search about one site. It needn't be the lowest there, nor its charge the stable one. The cell has one defect for about 100 O, and a uniform background cancels any charge. Its O are matched to the perfect film's by the least movement, which also names any vacant site, and a distance from the defect is from the nearest of that site and its H. r²SCAN and LAK are meta-GGAs, and HSE06 is a screened hybrid. A shift is a core electron's binding energy, as XPS sees it, less its element's mean in the perfect cell. An initial-state shift has no hole, and is that of the depth of r²SCAN's 1s level, for the metals too. A shift with the hole comes from the cost in total energy of taking an electron from one atom's O 1s, In 3d, Ga 2p or Zn 2p shell and out of the cell, while the valence electrons relax, without spin, and the atoms and the other core electrons are held. That cost less the 1s level's depth is set against its mean over eight O, or two atoms of that metal, drawn at random from the perfect cell, and the difference is added to the initial-state shift. A defect's cell is aligned with the perfect one on the levels of the half of the atoms that lie furthest from the defect. The atoms described are any hydroxyl's O, the nearest metal to any H on metal and, where electrons are trapped, the nearby metal or pair of metals whose spheres gain most s electrons in r²SCAN. Beside an H, those must also match the metals that hold the electrons in our DFT code. If that leaves no O or no metal, the most changed one is added, which is that within 4 Å whose 1s level the defect moves most, up or down. In, Ga and Zn count as bonded to O within 2.65, 2.35 and 2.5 Å, and to H within 2.45, 2.2 and 2.25, and H to O within 1.3.", "film's_making": "The film is modelled by 8 cubic, periodic and stoichiometric cells of 168 atoms, with no surface and no hydrogen of their own. A learned potential cooled each from a melt, at 10 K/ps from 1,900 to 700 K, at no pressure. r²SCAN relaxed the cells to zero pressure, though a cube keeps a shear stress of about 1 GPa, and aged them: it put a vacancy (neutral, and +2) or a proton at each O, or a hydride beside each metal atom, relaxed, undid that and relaxed again, and kept any form that was over 0.04 eV lower with no O–O or metal–metal bond. A wider search can still find lower ones. A sputtered or ALD film isn't made so, and its structure may differ.", "known_errors": "An initial-state shift can have the wrong sign beside a defect: in our first 450 or so defects, r²SCAN's hole added 0.4 to 1.0 eV at a hydroxyl, and took 0.3 to 1.0 eV from a metal with trapped electrons, 0.2 ± 0.1 from a hydride's metal and 0.1 ± 0.2 from an O beside a vacancy. Beside a charged defect that was alone, with no free carriers, the shifts would be roughly 0.2 eV higher for each positive charge and lower for each negative one, which can be 100% of them, and that isn't added. The few drawn atoms leave the zero of the shifts with a hole unsure by about 0.04 eV, or 8% of a shift of 0.5 eV. In five defects' cells, a cutoff of 600 eV or four k-points moved r²SCAN's shifts by at most 0.01 eV, or 2% of their mean size. Between gases, such shifts were within about 5% of those of PySCF with all electrons, though each metal had only two or three gases. No larger cell was tried, and no second code has repeated a film.", "lab_check": "Against hydroxyls' measured O 1s shifts in eight crystalline hydroxides and oxyhydroxides, r²SCAN's were 14% (0.16 eV) off on average, mostly too small, which passes our bar of 25%. LAK's and HSE06's were 12% off. In amorphous InGaZnO₄, ZnGa₂O₄ and ZnAl₂O₄, seven separations of O 1s from a metal's line, less the same in that metal's own oxide, were 92% (0.23 eV) off in r²SCAN, which misses that bar, though the sources themselves scatter by 0.1 to 0.3 eV. The shifts of metal–metal bonds in GaSe and InSe had the right sign and were 33% too small, but are too few for a test. No shift at a vacancy or a hydride was checked.", "series": "XPS shifts: oxygen vacancies in amorphous InGaZnO₄", "cell": {"name": "cell 6, site 132, from a later search", "atoms_with_no_defect": "In24 Ga24 Zn24 O96", "side_Å": 12.75, "film's_density_g/cm³": 5.84}, "charge": "+2", "metals_about_the_vacant_site_in_the_perfect_film": "Ga2Zn", "atoms_within_4_Å_of_the_defect_or_described_below,_by_their_numbers_in_this_cell,_xyz_in_Å": "the vacant site: 0.00 0.00 0.00; Zn 51: -1.43 0.53 1.51; O 112: 0.92 -0.80 2.06; Ga 45: 2.25 -0.29 0.88; O 117: 0.66 -0.05 -2.51; O 123: -0.65 2.22 1.47; O 150: 2.47 1.28 -0.07; O 125: -0.96 -2.27 -1.44; Zn 71: 0.63 -2.76 -0.39; Ga 41: -1.02 -0.87 -2.59; O 75: 2.30 -1.78 -0.27; O 80: -2.38 -1.22 1.43; In 2: 1.45 1.87 -2.00; Zn 63: 2.27 -1.20 -2.18; O 133: -2.33 0.36 -2.42; O 77: -3.30 1.17 0.72; O 111: -0.13 3.13 -1.79; O 72: -0.56 -3.44 1.07; In 13: -2.56 -2.83 -0.01; O 99: -1.17 0.59 3.69; In 17: -0.66 3.87 0.09; Ga 27: 0.57 -0.23 3.92", "atoms": [{"line": "O 1s of atom 112", "is": "the most changed O within 4 Å", "neighbours_(and_how_many_O_each_metal_has)": "Ga at 1.85 Å (4 O), Ga at 1.98 Å (5 O), In at 2.25 Å (5 O)", "from_the_defect_Å": 2.39, "in_the_perfect_film": "Ga at 1.86 Å (5 O), Ga at 1.89 Å (5 O), In at 2.16 Å (5 O)", "moved_from_there_Å": 0.33, "initial-state_shift_in_r²SCAN_eV": 0.2, "of_which_the_change_from_the_perfect_film_eV": 0.49, "shift_with_the_hole_eV": {"r²SCAN": 0.12, "LAK": 0.15, "HSE06": 0.12}}, {"line": "Zn 2p of atom 51", "is": "the most changed metal within 4 Å", "neighbours": "O at 1.86, 1.99, 2.13 and 2.20 Å; nearest metal Ga at 2.91 Å", "from_the_defect_Å": 2.14, "in_the_perfect_film": "O at 1.91, 1.95, 2.14, 2.15 and 2.34 Å; nearest metal Ga at 3.02 Å", "moved_from_there_Å": 0.21, "initial-state_shift_in_r²SCAN_eV": 0.45, "of_which_the_change_from_the_perfect_film_eV": 0.9, "shift_with_the_hole_eV": {"r²SCAN": 0.42, "LAK": 0.44, "HSE06": 0.47}}], "other_atoms_within_4_Å": {"columns": "the atom (and its neighbours), its distance from the defect in Å, its initial-state shift in r²SCAN, and the change in that from the perfect film, in eV", "rows": ["Ga 45 (4 O, was 5 O) 2.43 0.24 0.14", "O 117 (In2GaZn) 2.59 0.57 0.19", "O 123 (In2Zn) 2.74 -0.62 0.44", "O 150 (In2Ga2) 2.78 0.05 0.14", "O 125 (In2GaZn) 2.85 0.34 0.23", "Zn 71 (4 O) 2.86 0.35 0.16", "Ga 41 (4 O) 2.92 0.35 0.45", "O 75 (GaZn3) 2.92 0.76 0.16", "O 80 (In2GaZn) 3.03 0.38 0.31", "In 2 (6 O) 3.10 -0.06 0.02", "Zn 63 (4 O) 3.36 0.19 0.04", "O 133 (InGa2) 3.38 0.45 0.16", "O 77 (InGa2Zn) 3.58 0.42 0.10", "O 111 (In2Zn) 3.61 -0.41 0.00", "O 72 (In3Zn) 3.64 0.10 0.07", "In 13 (6 O) 3.82 0.43 0.04", "O 99 (In3GaZn) 3.91 0.30 0.21", "In 17 (6 O) 3.92 -0.43 0.04", "Ga 27 (5 O) 3.97 0.17 0.28"]}, "initial-state_shifts_in_r²SCAN_of_the_cell's_95_O": {"mean_change_from_the_perfect_film_of_the_12_within_4_Å_eV": 0.21, "greatest_eV": {"here": 0.8, "at_the_same_sites_in_the_perfect_film": 0.78}, "number_over_+0.8_eV": {"here": 0, "at_the_same_sites_in_the_perfect_film": 0}}, "rough_addition_to_the_shifts_beside_the_defect_if_it_were_alone,_with_no_background_or_free_carriers,_as_a_point_charge_in_the_film's_calculated_static_permittivity_eV": 0.4, "mean_seconds_for_one_hole_on_16_vCPUs,_with_the_last_two_starting_from_r²SCAN's_orbitals": {"the start in PBEsol": 279, "r²SCAN": 492, "LAK": 566, "HSE06": 2940}, "run_times": ["r²SCAN ground state, with core levels and field gradients, in VASP, 2 runs (167 to 168 atoms): 497 to 556 s each on 16 vCPUs (Intel Xeon).", "single points with a core hole in r²SCAN, then LAK, then HSE06, in VASP, 2 runs (167 atoms): 3,546 to 5,011 s each on 16 vCPUs (AMD EPYC, Intel Xeon).", "LAK ground state, with core levels and field gradients, in VASP (167 atoms): 1,003 s on 16 vCPUs (Intel Xeon).", "HSE06 ground state, with core levels and field gradients, in VASP (167 atoms): 2,695 s on 16 vCPUs (Intel Xeon)."]}